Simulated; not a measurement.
{"material": "amorphous SiO₂/largely crystalline HfO₂ with an oxide layer of Bi, at 10.9×10¹⁴ cations/cm²", "family": "thinner and thicker dipole layers between amorphous silica and largely crystalline hafnia", "design": {"dopant": "Bi", "codopant": null, "share": 50, "cations": 12}, "added_cations_1e14_per_cm2": {"Bi": 10.88}, "method": "Learned potentials made this structure. NEP89 quenched the two films, and PET-MAD relaxed them, and then, with every mass set to 25 u, melted the middle of the stack at 5000 K, held it at 3200 K for 4.5 ps, cooled it to 1400 K in 9 ps and then to 100 K, and relaxed it. r²SCAN at 500 eV (PAW, Γ point, dipole correction) then relaxed it for up to 12 steps, towards 0.12 eV/Å. Atoms tagged 0 stayed where the potentials put them, and those tagged 2 moved as one body. The undoped stacks' and crystalline oxides' values were calculated beforehand in the DFT code, with the same PAW files. A threshold shift is the vacuum step of a blank, which is the same stack with a layer of HfO₂, less this stack's. The blank's layer has as many cations as this one. What HSE06 adds to the blank is taken from a blank with eight. No cell was tested for whether bonds still join the silica to the hafnia.", "check_against_measurements": "At this dose the method failed its check. With La, Al and Y, mean shifts from the blank were 0.37 V off, where predicting no shift gives 0.29, though the three came out in the measured order. From the stack with no layer, which wasn't the check's zero, they were 0.20 V off. The measured values were interpolated or scaled from other doses, and the other elements and quantities are unchecked at this one. No measured shift was compared for Bi.", "limits": "There is no silicon channel, gate metal or fixed charge, and the layer was put at the interface by hand. The potentials have no explicit long-range electrostatics. PET-MAD's energies favour large dipoles more than r²SCAN's do, so it probably exaggerates differences between layers. The slab's free faces can set its gap. The melt's height is fixed by an assumed volume for each oxide, which the added thickness mostly repeats.", "note": "This is one small glass. Its step scatters from glass to glass by 0.6 to 1.2 V, depending on the layer, so only the mean of many is a prediction. A state's shares are as the DFT code divides it among the atoms, and another division would give other shares.", "zero_of_the_shifts": "The blank only adds HfO₂ to HfO₂, which should shift nothing, yet its vacuum step lies 0.41 ± 0.05 V from that of the stack with no layer, for an unknown cause. So the zero of these shifts is unsure by about that much, and those from the blank were mostly more negative than the measured ones.", "threshold_shift_of_all_cells_V": {"mean": -0.987, "standard_error": 0.062, "cells": 127, "mean_from_the_stack_with_no_layer": -0.577}, "r2SCAN": {"vacuum_step_hafnia_less_silica_eV": -0.617, "slab_gap_eV": 2.76, "highest_filled_state_shares": {"O": 0.78, "Si": 0.0, "Hf": 0.05, "Bi": 0.16}, "lowest_empty_state_shares": {"O": 0.46, "Si": 0.01, "Hf": 0.01, "Bi": 0.52}, "threshold_shift_V": -1.322, "largest_force_left_eV_per_angstrom": 0.091, "dopants": {"Bi": {"effective_coordination_number": 3.53, "oxygen_bond_angstrom": 2.187, "share_of_its_oxygens_on_Si": 0.27, "share_of_its_oxygens_on_Hf": 0.5}}, "Si_O_Si_bridges": 44, "oxygens_on_one_Si": 8, "O_O_bonds": 0}, "structure_from_the_learned_potentials": {"cell_angstrom": [10.5, 10.5, 31.0], "elements": "O O Si O O O O Si O O O Si O O O Si O Si Si O O O O O O O Si O Si Si O O O Si O O Si O Si O Si O O O O Si O O Si O Si O O O O Si O O Si O O Si Si O O Si Si O Si Si O O O Hf O Hf O Hf Hf Hf Hf Hf O O O O O Hf O O O O O O O Hf O Hf O Hf O Hf O O Hf O Hf O Hf O O O Hf O O O O Hf O O O O O Hf O Hf Hf O O O Hf O Hf O O O O Hf O Hf O O O O O O O O O O O Bi Bi O Bi O Bi Bi O Bi Bi Bi O O Bi O Bi Bi O O Bi O O O", "tags": "011101100111100111110100110110010101000001100110000011000111101100001101111222121222221211121211222122211122121111222122121211211211111122222121111111111111111111111111111111", "positions_angstrom": [[8.967, 6.445, 8.127], [8.036, 0.581, 12.768], [10.319, 3.485, 10.896], [5.171, 6.679, 9.742], [9.405, 0.626, 8.013], [9.006, 6.17, 12.583], [9.459, 4.747, 10.284], [9.169, 3.607, 6.258], [5.308, 5.463, 5.299], [2.964, 0.341, 11.292], [8.727, 8.658, 12.502], [8.104, 7.279, 11.899], [3.98, 7.343, 12.053], [7.286, 8.563, 7.891], [1.901, 3.538, 7.54], [0.925, 9.125, 9.596], [8.737, 10.295, 10.424], [1.971, 4.318, 8.951], [9.696, 0.799, 9.56], [2.49, 9.162, 9.156], [4.008, 9.13, 7.38], [3.542, 4.777, 9.138], [6.119, 5.39, 7.732], [0.86, 5.498, 8.8], [5.667, 0.787, 11.369], [3.971, 2.717, 10.812], [3.455, 10.267, 8.375], [3.967, 3.199, 13.362], [6.406, 0.748, 12.825], [6.698, 5.622, 6.18], [3.082, 10.198, 5.218], [0.692, 0.24, 9.741], [2.336, 0.606, 7.551], [9.104, 10.124, 11.988], [7.866, 4.524, 5.833], [9.519, 2.208, 10.277], [9.377, 0.523, 6.386], [7.292, 7.122, 5.824], [1.704, 3.716, 5.937], [3.676, 7.601, 5.084], [1.979, 0.696, 5.957], [5.679, 10.125, 13.717], [6.507, 7.059, 12.179], [3.804, 6.419, 7.264], [4.608, 0.813, 8.898], [1.738, 9.94, 12.054], [2.537, 4.833, 12.018], [8.884, 2.026, 5.934], [8.414, 7.812, 8.801], [9.402, 3.874, 7.843], [4.685, 5.792, 8.455], [0.396, 0.261, 5.809], [1.304, 3.42, 10.153], [0.163, 0.086, 12.368], [2.661, 4.949, 5.374], [9.754, 5.168, 8.748], [0.123, 4.007, 5.576], [10.29, 3.459, 12.51], [3.858, 3.934, 11.897], [5.144, 4.921, 11.722], [8.008, 7.478, 10.292], [7.172, 8.71, 6.257], [5.172, 2.915, 14.418], [8.811, 0.031, 16.26], [8.358, 9.813, 5.888], [4.127, 9.036, 5.763], [3.829, 6.07, 5.681], [2.122, 2.226, 5.381], [5.18, 6.525, 11.371], [4.269, 1.143, 10.611], [5.762, 9.239, 5.591], [10.061, 8.494, 8.933], [6.12, 6.892, 19.866], [5.54, 0.453, 21.683], [0.649, 1.969, 21.843], [3.834, 9.412, 24.381], [0.333, 5.531, 25.861], [2.081, 1.576, 25.484], [9.025, 10.105, 18.189], [7.33, 4.168, 24.391], [5.699, 5.713, 21.697], [2.083, 6.828, 25.489], [9.072, 5.578, 23.909], [7.334, 7.976, 25.916], [9.07, 0.328, 23.898], [0.332, 7.974, 25.912], [1.71, 7.262, 20.789], [0.332, 4.165, 24.386], [9.282, 7.15, 20.594], [2.035, 9.773, 20.127], [5.151, 8.711, 16.154], [5.585, 8.298, 24.1], [5.543, 4.266, 20.231], [2.081, 5.577, 23.906], [7.1, 1.78, 21.646], [0.257, 8.557, 20.319], [7.33, 2.723, 25.914], [7.332, 9.414, 24.381], [9.079, 3.052, 24.097], [8.911, 5.509, 21.775], [9.081, 8.298, 24.097], [0.331, 9.413, 24.382], [7.326, 0.281, 25.855], [8.702, 4.192, 20.214], [7.059, 2.908, 19.973], [0.004, 5.259, 18.166], [9.078, 1.578, 25.483], [5.58, 3.052, 24.1], [2.071, 0.62, 21.78], [5.583, 5.58, 23.907], [3.855, 1.695, 22.085], [3.99, 6.843, 21.759], [5.561, 8.036, 18.024], [2.429, 1.78, 19.925], [3.834, 0.278, 25.854], [2.084, 3.049, 24.094], [0.332, 2.721, 25.906], [7.387, 8.369, 20.674], [5.579, 0.329, 23.896], [3.832, 7.973, 25.911], [7.904, 1.369, 18.701], [2.082, 8.298, 24.097], [7.258, 4.395, 22.304], [5.584, 6.827, 25.494], [3.76, 9.669, 22.224], [3.898, 3.053, 20.614], [5.58, 1.574, 25.484], [0.624, 4.93, 15.034], [3.879, 4.374, 22.261], [0.324, 0.281, 25.854], [3.593, 8.41, 20.565], [0.326, 4.88, 22.171], [2.216, 5.614, 21.798], [7.19, 9.67, 22.243], [7.304, 6.911, 22.1], [0.406, 9.676, 22.178], [7.329, 5.531, 25.871], [9.081, 6.829, 25.493], [3.829, 2.721, 25.913], [3.832, 4.165, 24.388], [2.079, 0.326, 23.901], [6.367, 2.193, 13.58], [3.832, 5.531, 25.863], [5.982, 6.312, 17.109], [3.493, 6.241, 14.819], [7.449, 8.746, 18.457], [5.796, 4.211, 15.123], [7.217, 3.775, 17.961], [1.18, 8.648, 11.165], [4.501, 1.883, 15.492], [0.117, 0.926, 18.502], [2.302, 6.669, 13.083], [0.599, 3.48, 19.324], [5.282, 1.727, 19.898], [8.009, 5.741, 18.121], [2.346, 9.415, 13.442], [9.926, 1.088, 14.792], [2.25, 3.384, 15.605], [8.878, 6.263, 16.148], [2.11, 0.712, 18.14], [9.191, 4.607, 14.04], [9.233, 0.916, 21.81], [3.704, 8.065, 18.629], [10.458, 8.611, 18.314], [7.268, 2.077, 16.734], [9.029, 2.776, 15.744], [4.017, 10.124, 14.979], [5.58, 6.423, 15.005], [2.367, 4.452, 20.162], [9.01, 9.736, 20.28], [0.392, 6.57, 16.623], [1.403, 1.464, 15.463], [5.481, 9.387, 20.288], [2.014, 2.979, 17.662]]}, "structure_after_r2SCAN": {"cell_angstrom": [10.5, 10.5, 31.0], "elements": "O O Si O O O O Si O O O Si O O O Si O Si Si O O O O O O O Si O Si Si O O O Si O O Si O Si O Si O O O O Si O O Si O Si O O O O Si O O Si O O Si Si O O Si Si O Si Si O O O Hf O Hf O Hf Hf Hf Hf Hf O O O O O Hf O O O O O O O Hf O Hf O Hf O Hf O O Hf O Hf O Hf O O O Hf O O O O Hf O O O O O Hf O Hf Hf O O O Hf O Hf O O O O Hf O Hf O O O O O O O O O O O Bi Bi O Bi O Bi Bi O Bi Bi Bi O O Bi O Bi Bi O O Bi O O O", "tags": "011101100111100111110100110110010101000001100110000011000111101100001101111222121222221211121211222122211122121111222122121211211211111122222121111111111111111111111111111111", "positions_angstrom": [[8.967, 6.445, 8.127], [7.952, 0.74, 12.756], [10.298, 3.493, 10.887], [5.149, 6.705, 9.73], [9.405, 0.626, 8.013], [9.124, 6.33, 12.58], [9.445, 4.766, 10.283], [9.169, 3.607, 6.258], [5.308, 5.463, 5.299], [2.903, 0.393, 11.29], [8.562, 8.786, 12.532], [8.103, 7.349, 11.91], [4.011, 7.372, 12.09], [7.286, 8.563, 7.891], [1.901, 3.538, 7.54], [0.904, 9.156, 9.594], [8.677, 10.339, 10.418], [1.965, 4.313, 8.953], [9.659, 0.822, 9.561], [2.473, 9.176, 9.158], [4.008, 9.13, 7.38], [3.541, 4.77, 9.116], [6.119, 5.39, 7.732], [0.86, 5.498, 8.8], [5.603, 0.844, 11.38], [3.905, 2.748, 10.768], [3.455, 10.267, 8.375], [3.805, 3.333, 13.302], [6.313, 0.899, 12.846], [6.698, 5.622, 6.18], [3.082, 10.198, 5.218], [0.657, 0.267, 9.754], [2.336, 0.606, 7.551], [8.994, 10.231, 11.996], [7.866, 4.524, 5.833], [9.473, 2.233, 10.269], [9.377, 0.523, 6.386], [7.292, 7.122, 5.824], [1.704, 3.716, 5.937], [3.676, 7.601, 5.084], [1.979, 0.696, 5.957], [5.598, 10.324, 13.799], [6.529, 6.997, 12.171], [3.804, 6.419, 7.264], [4.608, 0.813, 8.898], [1.653, 10.017, 12.051], [2.478, 4.952, 11.817], [8.884, 2.026, 5.934], [8.414, 7.812, 8.801], [9.402, 3.874, 7.843], [4.685, 5.792, 8.455], [0.396, 0.261, 5.809], [1.268, 3.394, 10.122], [0.071, 0.151, 12.352], [2.661, 4.949, 5.374], [9.754, 5.168, 8.748], [0.123, 4.007, 5.576], [10.256, 3.486, 12.497], [3.769, 4.003, 11.806], [5.103, 4.928, 11.657], [8.018, 7.528, 10.3], [7.172, 8.71, 6.257], [5.047, 3.176, 14.339], [8.494, 0.186, 16.258], [8.358, 9.813, 5.888], [4.127, 9.036, 5.763], [3.829, 6.07, 5.681], [2.122, 2.226, 5.381], [5.175, 6.535, 11.363], [4.217, 1.178, 10.6], [5.762, 9.239, 5.591], [10.053, 8.514, 8.92], [5.682, 7.099, 19.881], [5.123, 0.659, 21.67], [0.234, 2.179, 21.846], [3.406, 9.642, 24.389], [-0.096, 5.761, 25.869], [1.653, 1.806, 25.493], [8.634, 10.268, 18.203], [6.901, 4.398, 24.399], [5.282, 5.907, 21.691], [1.654, 7.058, 25.497], [8.644, 5.808, 23.918], [6.906, 8.206, 25.924], [8.641, 0.558, 23.906], [-0.097, 8.204, 25.92], [1.295, 7.47, 20.831], [-0.097, 4.395, 24.395], [8.872, 7.344, 20.606], [1.621, 9.984, 20.135], [4.765, 9.066, 16.244], [5.156, 8.528, 24.109], [5.131, 4.459, 20.205], [1.652, 5.807, 23.914], [6.684, 1.987, 21.541], [-0.164, 8.747, 20.344], [6.901, 2.953, 25.922], [6.903, 9.644, 24.39], [8.65, 3.282, 24.106], [8.48, 5.692, 21.767], [8.652, 8.528, 24.106], [-0.098, 9.643, 24.391], [6.898, 0.511, 25.864], [8.219, 4.411, 20.166], [6.603, 3.073, 19.853], [-0.401, 5.398, 18.068], [8.649, 1.807, 25.492], [5.152, 3.281, 24.108], [1.656, 0.834, 21.803], [5.155, 5.81, 23.916], [3.451, 1.914, 22.086], [3.571, 7.032, 21.764], [5.149, 8.238, 18.058], [1.998, 1.984, 19.937], [3.405, 0.508, 25.862], [1.655, 3.278, 24.103], [-0.096, 2.951, 25.915], [6.98, 8.567, 20.686], [5.15, 0.558, 23.904], [3.404, 8.203, 25.92], [7.479, 1.527, 18.613], [1.654, 8.528, 24.105], [6.833, 4.61, 22.326], [5.155, 7.057, 25.502], [3.339, 9.88, 22.221], [3.481, 3.264, 20.609], [5.151, 1.804, 25.492], [0.348, 5.055, 14.975], [3.456, 4.578, 22.256], [-0.105, 0.51, 25.862], [3.173, 8.596, 20.584], [-0.106, 5.084, 22.169], [1.79, 5.809, 21.807], [6.758, 9.887, 22.239], [6.883, 7.117, 22.1], [-0.008, 9.896, 22.187], [6.9, 5.761, 25.88], [8.652, 7.058, 25.502], [3.4, 2.95, 25.922], [3.404, 4.395, 24.396], [1.65, 0.556, 23.91], [6.226, 2.376, 13.527], [3.403, 5.76, 25.871], [5.603, 6.543, 17.074], [3.293, 6.263, 14.745], [7.054, 8.926, 18.47], [5.745, 4.515, 14.881], [6.868, 3.937, 17.838], [1.14, 8.701, 11.168], [4.414, 2.251, 15.524], [-0.26, 1.115, 18.462], [2.209, 6.743, 12.971], [0.214, 3.636, 19.284], [4.826, 1.917, 19.844], [7.637, 5.893, 18.061], [2.247, 9.488, 13.443], [9.802, 1.11, 14.84], [2.054, 3.554, 15.658], [8.47, 6.28, 16.029], [1.746, 0.835, 18.193], [9.004, 4.631, 13.904], [8.818, 1.142, 21.823], [3.284, 8.268, 18.648], [10.079, 8.825, 18.347], [7.065, 2.222, 16.595], [8.927, 2.848, 15.63], [3.829, 10.437, 14.947], [5.343, 6.653, 14.958], [1.935, 4.648, 20.156], [8.601, 9.944, 20.296], [-0.03, 6.651, 16.478], [1.292, 1.618, 15.429], [5.062, 9.6, 20.272], [1.657, 3.137, 17.668]]}, "run_times": ["melt and quench of 2 cells with the learned potential PET-MAD, 64 runs (174 atoms): 2,103 to 5,799 s each on 4 vCPUs (AMD EPYC, Intel Xeon).", "r²SCAN relaxation, 127 runs (174 atoms): 125 to 728 s each on 16 vCPUs (AMD EPYC, Intel Xeon).", "HSE06 single point, 4 runs (174 atoms): 515 to 901 s each on 16 vCPUs (AMD EPYC)."]}